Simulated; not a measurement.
{"formula": "CsAuSe2S", "space_group": "C2/c", "property": "Bader charges", "method": {"name": "r²SCAN+rVV10, with Bader's analysis of the density", "program": "our DFT code", "known_error": "In our tests on over 100 crystals, our DFT code's and VASP's mean charges of an element differed by 0.01 e in the median, and by about 0.3 e at most, in perchlorates, where our DFT code's match a calculation with all the electrons."}, "notes": ["A Bader charge is not an oxidation state: in a salt it's usually smaller, and in an alloy it also counts how the atoms share the space.", "Our own script averages the atoms' charges, and gives any maximum of the density on a bond between two like atoms of a non-metal or metalloid to those atoms.", "The values leave out spin–orbit coupling.", "The remaining notes are on the crystal's structure and ground state.", "The gap in r²SCAN+rVV10 is typically 20 to 30% too narrow, by our tests."], "values": {"mean_charges_e": {"Cs": 0.83, "Au": -0.09, "Se": -0.17, "S": -0.39}, "mean_basin_volumes_Å3": {"Cs": 37.1, "Au": 28.6, "Se": 29.0, "S": 27.1}}, "structure": {"cell": {"a": 6.369, "b": 13.63, "c": 7.556, "beta": 113.27}, "sites": [["Cs", "4e", 0, 0.1563, 0.25], ["Au", "4e", 0, 0.4265, 0.25], ["Se", "8f", 0.2219, 0.412, 0.0553], ["S", "4e", 0, 0.8114, 0.25]], "relaxed_in": "r²SCAN+rVV10", "starting_structure": "a calculated one, made by putting other elements into a structure from the Materials Project or the Crystallography Open Database and relaxing it with the learned potential PET-OMat"}, "ground_state": {"method": "r²SCAN+rVV10", "program": "our DFT code", "energy_above_hull_meV_per_atom": 30, "magnetic_order": "none"}, "run_times": {"this_property": ["Our DFT code, r²SCAN+rVV10 single point with Bader charges (10 atoms, 180 k-points): 14 s on 16 vCPUs (Intel Xeon)."]}}